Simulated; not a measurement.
{"material": "amorphous SiO₂/largely crystalline HfO₂ with an oxide layer of 50% Ba and 50% Tl, at 10.9×10¹⁴ cations/cm²", "family": "thinner and thicker dipole layers between amorphous silica and largely crystalline hafnia", "design": {"dopant": "Tl", "codopant": "Ba", "share": 50, "cations": 12}, "added_cations_1e14_per_cm2": {"Ba": 5.44, "Tl": 5.44}, "method": "Learned potentials made this structure. NEP89 quenched the two films, and PET-MAD relaxed them, and then, with every mass set to 25 u, melted the middle of the stack at 5000 K, held it at 3200 K for 4.5 ps, cooled it to 1400 K in 9 ps and then to 100 K, and relaxed it. r²SCAN at 500 eV (PAW, Γ point, dipole correction) then relaxed it for up to 12 steps, towards 0.12 eV/Å. Atoms tagged 0 stayed where the potentials put them, and those tagged 2 moved as one body. The undoped stacks' and crystalline oxides' values were calculated beforehand in the DFT code, with the same PAW files. A threshold shift is the vacuum step of a blank, which is the same stack with a layer of HfO₂, less this stack's. The blank's layer has as many cations as this one. What HSE06 adds to the blank is taken from a blank with eight. No cell was tested for whether bonds still join the silica to the hafnia.", "check_against_measurements": "At this dose the method failed its check. With La, Al and Y, mean shifts from the blank were 0.37 V off, where predicting no shift gives 0.29, though the three came out in the measured order. From the stack with no layer, which wasn't the check's zero, they were 0.20 V off. The measured values were interpolated or scaled from other doses, and the other elements and quantities are unchecked at this one. No measured shift was compared for Ba. No measured shift was compared for Tl.", "limits": "There is no silicon channel, gate metal or fixed charge, and the layer was put at the interface by hand. The potentials have no explicit long-range electrostatics. PET-MAD's energies favour large dipoles more than r²SCAN's do, so it probably exaggerates differences between layers. The slab's free faces can set its gap. The melt's height is fixed by an assumed volume for each oxide, which the added thickness mostly repeats.", "note": "This is one small glass. Its step scatters from glass to glass by 0.6 to 1.2 V, depending on the layer, so only the mean of many is a prediction. A state's shares are as the DFT code divides it among the atoms, and another division would give other shares.", "zero_of_the_shifts": "The blank only adds HfO₂ to HfO₂, which should shift nothing, yet its vacuum step lies 0.41 ± 0.05 V from that of the stack with no layer, for an unknown cause. So the zero of these shifts is unsure by about that much, and those from the blank were mostly more negative than the measured ones.", "threshold_shift_of_all_cells_V": {"mean": -1.543, "standard_error": 0.081, "cells": 124, "mean_from_the_stack_with_no_layer": -1.138}, "r2SCAN": {"vacuum_step_hafnia_less_silica_eV": -0.566, "slab_gap_eV": 2.81, "highest_filled_state_shares": {"O": 0.56, "Si": 0.0, "Hf": 0.03, "Ba": 0.02, "Tl": 0.39}, "lowest_empty_state_shares": {"O": 0.27, "Si": 0.01, "Hf": 0.02, "Ba": 0.06, "Tl": 0.64}, "threshold_shift_V": -0.719, "largest_force_left_eV_per_angstrom": 0.092, "dopants": {"Ba": {"effective_coordination_number": 5.13, "oxygen_bond_angstrom": 2.676, "share_of_its_oxygens_on_Si": 0.42, "share_of_its_oxygens_on_Hf": 0.58}, "Tl": {"effective_coordination_number": 3.41, "oxygen_bond_angstrom": 2.617, "share_of_its_oxygens_on_Si": 0.25, "share_of_its_oxygens_on_Hf": 0.75}}, "Si_O_Si_bridges": 45, "oxygens_on_one_Si": 6, "O_O_bonds": 0}, "structure_from_the_learned_potentials": {"cell_angstrom": [10.5, 10.5, 31.0], "elements": "O O Si Si Si Si O Si O O O Si O O O O O O O O Si Si Si Si O O O O O O O Si O O O O O O Si O Si O O O Si Si Si Si O O Si Si Si O O O Si O O O O O O Si Si Si O O O O O O Hf O O O Hf O Hf O O Hf Hf O Hf O O O O Hf O Hf Hf O O O O O O O O O O O O O O O O Hf O O Hf Hf O Hf O O O O Hf Hf Hf O Hf Hf Hf Hf O O O O O O Hf O O O O Hf Hf O O Hf Ba Tl O Tl Tl Tl Ba O O O O Ba O O Ba Tl O O Ba Tl Ba", "tags": "010000111110011101010010010000100010011011011011111011111011000100110000112111222221222122211122112221212111111212222112121212211211222112112121111111111111111111111", "positions_angstrom": [[1.488, 1.186, 6.976], [3.98, 1.078, 10.44], [5.208, 3.607, 6.32], [2.001, 6.512, 8.541], [0.108, 1.765, 7.67], [2.524, 10.424, 6.75], [8.016, 5.201, 11.593], [10.047, 10.162, 11.936], [5.254, 2.053, 12.57], [0.892, 4.504, 13.68], [0.307, 1.11, 11.791], [10.142, 4.735, 7.97], [2.964, 9.984, 8.269], [9.586, 7.753, 9.9], [4.714, 9.18, 9.675], [8.914, 10.092, 10.772], [0.076, 7.246, 5.176], [0.385, 6.199, 11.734], [6.92, 10.474, 6.188], [5.457, 9.954, 12.011], [5.449, 0.636, 6.522], [6.545, 5.991, 6.461], [6.032, 2.513, 13.947], [3.738, 6.014, 6.185], [5.057, 3.62, 7.936], [3.132, 0.444, 12.939], [7.717, 6.801, 5.706], [5.443, 2.107, 5.843], [2.614, 6.814, 5.352], [1.752, 9.341, 5.818], [0.599, 8.884, 11.685], [5.653, 4.68, 8.999], [9.348, 0.839, 7.161], [1.266, 7.563, 7.544], [7.028, 8.279, 10.633], [9.539, 5.99, 7.15], [3.376, 6.123, 7.77], [4.684, 7.42, 11.629], [8.211, 4.092, 10.429], [9.103, 8.836, 6.291], [5.469, 8.688, 10.971], [0.277, 1.824, 9.279], [10.342, 3.314, 7.19], [9.539, 10.067, 13.433], [4.377, 0.78, 12.057], [9.23, 7.217, 6.105], [1.316, 4.875, 12.181], [7.053, 5.133, 12.918], [4.582, 5.299, 10.038], [9.152, 4.571, 9.225], [0.059, 2.366, 10.789], [4.172, 0.146, 9.147], [4.373, 5.819, 11.562], [8.997, 2.798, 11.047], [6.737, 3.804, 9.848], [1.867, 7.27, 9.966], [0.463, 7.525, 10.779], [7.96, 9.428, 8.385], [1.032, 3.611, 11.171], [5.109, 3.232, 15.04], [6.523, 4.466, 5.894], [3.907, 4.44, 5.757], [3.986, 0.092, 6.002], [8.35, 8.868, 9.862], [1.427, 7.761, 5.928], [8.323, 10.082, 6.959], [7.463, 6.294, 13.928], [7.252, 3.615, 13.525], [5.176, 6.732, 5.994], [1.083, 5.178, 8.581], [6.45, 5.825, 8.112], [5.37, 0.556, 8.142], [7.617, 4.456, 21.235], [4.925, 6.2, 16.717], [7.559, 4.215, 24.001], [9.411, 2.06, 17.296], [7.536, 1.057, 21.475], [9.282, 5.26, 22.185], [7.56, 7.996, 25.38], [0.564, 6.749, 23.799], [4.059, 4.22, 24.011], [5.81, 5.331, 24.285], [4.058, 7.998, 25.386], [4.741, 9.144, 15.306], [5.81, 0.087, 24.293], [0.559, 4.219, 24.011], [9.309, 1.45, 25.773], [7.488, 6.432, 20.512], [2.308, 1.454, 25.78], [4.059, 2.75, 25.404], [5.81, 1.452, 25.771], [0.36, 6.537, 21.646], [7.274, 7.766, 21.866], [0.62, 5.566, 19.877], [2.31, 9.147, 25.817], [2.309, 3.899, 25.824], [3.257, 9.07, 17.946], [9.394, 8.878, 18.726], [9.306, 3.895, 25.822], [0.562, 9.473, 24.001], [4.052, 1.501, 23.818], [8.306, 0.934, 19.46], [2.308, 6.704, 25.764], [5.703, 0.366, 22.191], [7.558, 1.497, 23.815], [0.701, 0.302, 20.121], [3.997, 1.233, 19.877], [3.878, 5.312, 19.953], [2.518, 3.692, 18.007], [2.11, 4.264, 19.833], [5.873, 5.224, 22.22], [4.047, 6.749, 23.8], [9.2, 2.711, 19.177], [0.561, 7.997, 25.385], [5.811, 9.143, 25.812], [2.309, 0.093, 24.298], [7.559, 9.47, 23.994], [0.956, 8.165, 20.682], [7.607, 9.477, 20.908], [4.058, 9.474, 24.001], [9.178, 10.474, 17.484], [0.559, 2.75, 25.405], [4.296, 1.864, 21.657], [9.31, 6.7, 25.753], [9.817, 9.385, 20.623], [9.309, 5.33, 24.285], [2.309, 5.337, 24.289], [4.243, 6.165, 21.665], [6.171, 2.741, 21.251], [5.812, 3.896, 25.823], [0.587, 2.807, 19.855], [2.395, 0.49, 22.205], [5.808, 6.702, 25.751], [0.561, 1.502, 23.818], [7.559, 2.748, 25.401], [2.261, 5.77, 22.135], [9.472, 0.362, 22.14], [9.308, 9.14, 25.81], [2.525, 3.013, 21.49], [0.845, 1.632, 21.617], [9.311, 0.087, 24.294], [9.333, 7.931, 21.996], [7.558, 6.743, 23.797], [3.91, 7.888, 16.525], [3.286, 9.284, 20.423], [5.534, 0.616, 16.601], [5.462, 5.155, 12.54], [10.03, 6.562, 14.335], [6.794, 8.015, 18.526], [5.216, 3.436, 18.546], [3.051, 4.65, 15.54], [8.815, 2.733, 21.314], [5.21, 7.844, 21.43], [7.682, 9.843, 16.496], [2.889, 5.379, 12.071], [9.368, 2.022, 14.552], [2.35, 7.218, 15.568], [0.269, 10.367, 16.357], [7.038, 9.056, 14.122], [0.249, 6.968, 17.814], [6.901, 1.274, 14.515], [7.904, 4.166, 19.273], [1.806, 9.456, 14.333], [6.923, 5.099, 16.262], [2.098, 1.078, 17.946]]}, "structure_after_r2SCAN": {"cell_angstrom": [10.5, 10.5, 31.0], "elements": "O O Si Si Si Si O Si O O O Si O O O O O O O O Si Si Si Si O O O O O O O Si O O O O O O Si O Si O O O Si Si Si Si O O Si Si Si O O O Si O O O O O O Si Si Si O O O O O O Hf O O O Hf O Hf O O Hf Hf O Hf O O O O Hf O Hf Hf O O O O O O O O O O O O O O O O Hf O O Hf Hf O Hf O O O O Hf Hf Hf O Hf Hf Hf Hf O O O O O O Hf O O O O Hf Hf O O Hf Ba Tl O Tl Tl Tl Ba O O O O Ba O O Ba Tl O O Ba Tl Ba", "tags": "010000111110011101010010010000100010011011011011111011111011000100110000112111222221222122211122112221212111111212222112121212211211222112112121111111111111111111111", "positions_angstrom": [[1.488, 1.186, 6.976], [3.983, 1.05, 10.455], [5.208, 3.607, 6.32], [2.001, 6.512, 8.541], [0.108, 1.765, 7.67], [2.524, 10.424, 6.75], [8.029, 5.21, 11.551], [10.14, 10.163, 11.91], [5.355, 2.015, 12.525], [0.958, 4.457, 13.696], [0.34, 1.136, 11.776], [10.142, 4.735, 7.97], [2.964, 9.984, 8.269], [9.606, 7.741, 9.914], [4.731, 9.171, 9.652], [8.957, 10.08, 10.787], [0.076, 7.246, 5.176], [0.436, 6.24, 11.8], [6.92, 10.474, 6.188], [5.451, 9.92, 12.01], [5.449, 0.636, 6.522], [6.545, 5.991, 6.461], [6.184, 2.414, 13.887], [3.738, 6.014, 6.185], [5.057, 3.62, 7.936], [3.186, 0.499, 12.998], [7.717, 6.801, 5.706], [5.443, 2.107, 5.843], [2.614, 6.814, 5.352], [1.752, 9.341, 5.818], [0.706, 8.926, 11.591], [5.653, 4.68, 8.999], [9.348, 0.839, 7.161], [1.266, 7.563, 7.544], [7.048, 8.29, 10.629], [9.539, 5.99, 7.15], [3.376, 6.123, 7.77], [4.705, 7.404, 11.615], [8.21, 4.082, 10.409], [9.103, 8.836, 6.291], [5.478, 8.677, 10.954], [0.296, 1.829, 9.274], [10.342, 3.314, 7.19], [9.7, 9.996, 13.421], [4.417, 0.768, 12.067], [9.23, 7.217, 6.105], [1.341, 4.884, 12.204], [7.12, 5.089, 12.911], [4.6, 5.291, 10.048], [9.147, 4.578, 9.21], [0.066, 2.39, 10.782], [4.172, 0.146, 9.147], [4.411, 5.797, 11.582], [8.995, 2.783, 11.005], [6.739, 3.787, 9.825], [1.89, 7.251, 9.965], [0.494, 7.52, 10.787], [7.96, 9.428, 8.385], [1.015, 3.655, 11.155], [5.306, 3.092, 15.039], [6.523, 4.466, 5.894], [3.907, 4.44, 5.757], [3.986, 0.092, 6.002], [8.378, 8.869, 9.867], [1.427, 7.761, 5.928], [8.323, 10.082, 6.959], [7.57, 6.209, 13.945], [7.348, 3.551, 13.442], [5.176, 6.732, 5.994], [1.083, 5.178, 8.581], [6.45, 5.825, 8.112], [5.37, 0.556, 8.142], [8.061, 4.085, 21.26], [5.152, 5.918, 16.598], [8.022, 3.809, 24.004], [9.856, 1.8, 17.3], [8.0, 0.678, 21.463], [9.735, 4.879, 22.195], [8.023, 7.59, 25.383], [1.027, 6.343, 23.801], [4.522, 3.815, 24.013], [6.273, 4.926, 24.287], [4.521, 7.593, 25.389], [5.08, 9.045, 15.351], [6.273, -0.319, 24.296], [1.023, 3.814, 24.013], [9.772, 1.044, 25.776], [7.938, 6.09, 20.567], [2.772, 1.049, 25.783], [4.522, 2.345, 25.407], [6.273, 1.046, 25.773], [0.799, 6.136, 21.642], [7.737, 7.445, 21.914], [1.022, 5.104, 19.918], [2.773, 8.741, 25.82], [2.772, 3.493, 25.826], [3.394, 8.545, 17.936], [9.786, 8.558, 18.658], [9.769, 3.489, 25.825], [1.025, 9.068, 24.003], [4.515, 1.096, 23.82], [8.812, 0.598, 19.444], [2.771, 6.299, 25.766], [6.176, -0.047, 22.196], [8.021, 1.091, 23.818], [1.204, -0.138, 20.132], [4.45, 0.783, 19.881], [4.323, 4.923, 19.962], [2.923, 3.332, 18.022], [2.54, 3.866, 19.864], [6.307, 4.794, 22.224], [4.51, 6.344, 23.803], [9.667, 2.4, 19.198], [1.024, 7.591, 25.388], [6.275, 8.737, 25.815], [2.773, -0.313, 24.301], [8.023, 9.064, 23.997], [1.374, 7.724, 20.559], [8.062, 9.108, 20.868], [4.521, 9.068, 24.003], [9.588, 10.209, 17.462], [1.022, 2.344, 25.408], [4.765, 1.436, 21.653], [9.774, 6.294, 25.755], [10.261, 9.003, 20.578], [9.772, 4.925, 24.287], [2.772, 4.931, 24.292], [4.701, 5.767, 21.676], [6.616, 2.33, 21.224], [6.276, 3.491, 25.826], [1.059, 2.369, 19.879], [2.874, 0.059, 22.212], [6.271, 6.297, 25.754], [1.024, 1.096, 23.82], [8.022, 2.342, 25.404], [2.709, 5.385, 22.128], [9.94, -0.032, 22.123], [9.771, 8.734, 25.813], [3.006, 2.591, 21.5], [1.327, 1.198, 21.624], [9.774, -0.319, 24.296], [9.797, 7.568, 21.983], [8.021, 6.338, 23.799], [4.233, 7.642, 16.402], [3.736, 8.866, 20.431], [5.972, 0.428, 16.606], [5.515, 5.151, 12.558], [10.118, 6.313, 14.678], [7.4, 7.478, 18.568], [5.622, 3.149, 18.574], [3.224, 4.411, 15.543], [9.251, 2.369, 21.325], [5.674, 7.442, 21.457], [8.134, 9.811, 16.313], [2.923, 5.354, 12.067], [9.516, 1.833, 14.632], [2.751, 7.034, 15.316], [0.691, 10.079, 16.356], [7.242, 8.961, 14.0], [1.214, 6.986, 17.983], [7.06, 1.162, 14.402], [8.344, 3.827, 19.306], [1.981, 9.239, 14.242], [7.094, 4.795, 16.218], [2.541, 0.719, 17.951]]}, "run_times": ["melt and quench of 2 cells with the learned potential PET-MAD, 64 runs (165 atoms): 3,746 to 5,618 s each on 4 vCPUs (AMD EPYC).", "r²SCAN relaxation, 124 runs (165 atoms): 135 to 843 s each on 16 vCPUs (AMD EPYC, Intel Xeon).", "HSE06 single point, 4 runs (165 atoms): 507 to 550 s each on 16 vCPUs (AMD EPYC)."]}